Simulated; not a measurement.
{"formula": "Fr2TcF7", "space_group": "C2/c", "property": "band gap", "method": {"name": "HSE06, without phonons or spin–orbit coupling", "program": "dft", "known_error": "In our one test on a magnet of a 4d or 5d metal HSE06's gap was about 2 eV wider than the measured one, and in 44 magnetic insulators of 3d metals it missed by 0.7 eV on average."}, "notes": ["HSE06's band edges were sought on its k-mesh, at points where the ground state's bands lie at or near their edges, and where its own levels pointed to a narrower gap. So a place that symmetry doesn't fix is usually taken from those bands, and is only rough.", "Excitations within a partly filled d shell can absorb light far below this gap.", "Spin–orbit coupling, which is left out, may change this gap.", "Coordinates of k are in the reciprocal axes of the conventional cell.", "The remaining notes are on the crystal's structure and ground state.", "Nearly all the compounds of Fr from which the hull is built are copies of like elements' compounds, so a missing competing phase is likelier than usual.", "r²SCAN can choose the wrong magnetic order, or give one to a crystal that really has none."], "caution": "The crystal's structure or ground state is in some doubt; see the notes after the results.", "values": {"band_gap_eV": 3.87, "gap_type": "indirect, but nearly direct", "valence_top_at": "zone-boundary point k = (1, 0, −0.5)", "conduction_bottom_at": "zone-boundary point k = (0.5, 0.5, −0.5)", "least_direct_gap_eV": 3.89, "least_direct_gap_at": "near k = (1, 0.33, −0.5)", "band_gap_with_spin_orbit_eV": null}, "structure": {"cell": {"a": 15.75, "b": 6.51, "c": 10.614, "beta": 134.49}, "sites": [["Fr", "8f", 0.1678, 0.0412, 0.2539], ["Tc", "4e", 0, 0.5256, 0.25], ["F", "4e", 0, 0.824, 0.25], ["F", "8f", 0.0675, 0.2827, 0.4015], ["F", "8f", 0.0742, 0.3841, 0.9809], ["F", "8f", 0.1513, 0.4684, 0.8198]], "relaxed_in": "r²SCAN", "starting_structure": "a guess, made by putting other elements into another crystal's structure, with its cell estimated from like compounds, by learned potentials and a fit to DFT's volumes"}, "ground_state": {"method": "r²SCAN", "program": "dft", "energy_above_hull_meV_per_atom": 0, "band_gap_eV": 2.27, "band_gap_with_spin_orbit_eV": 2.24, "magnetic_order": "antiferromagnetic", "kind_of_order_is_decided_in_this_method": false}, "notes_on_the_results": {"notes": ["HSE06 with spin–orbit coupling isn't set up here for magnets. The change that the coupling makes in r²SCAN would leave a gap of 3.84 eV, but what it does to this partly filled shell there needn't hold in HSE06.", "The remaining notes are on the crystal's structure and ground state.", "The magnetic order is undecided, since the lowest states are too close to rank with confidence."]}, "run_times": {"this_property": ["HSE06 single point with band energies (20 atoms, 16 k-points, bands at 5 k-points, spin-polarised): 74 s on 32 vCPUs (Intel Xeon)."]}}